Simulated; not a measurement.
{"formula": "Bi2CuMnO6", "space_group": "C2", "property": "refractive index and optical absorption", "method": {"name": "r²SCAN+U by independent particles, moved to HSE06's gap, without excitons, local fields, phonons or spin–orbit coupling", "program": "dft", "known_error": "We have no test on magnets, and in our tests on 54 other crystals with direct gaps over 1.2 eV, it missed the refractive index measured below the gap by 3% on average."}, "notes": ["Spin–orbit coupling, which is left out, may change the gap and this spectrum.", "The onsets share the error of HSE06's gap. In our tests on 44 magnetic insulators of 3d metals, HSE06 missed the measured gap, mostly an edge of absorption, by 0.7 eV on average, and was usually too wide.", "Coordinates of k are in the reciprocal axes of the conventional cell.", "The remaining notes are on the crystal's structure and ground state.", "r²SCAN binds monovalent Cu in oxides too weakly against divalent Cu and the metal, by about 0.1 eV for each Cu atom in our test against measurement. So it makes Cu₂O unstable against CuO and Cu, though the real one is stable.", "r²SCAN+U can choose the wrong magnetic order, or give one to a crystal that really has none."], "caution": "The crystal's structure or ground state is in some doubt; see the notes after the results.", "structure": {"cell": {"a": 9.785, "b": 5.374, "c": 5.328, "beta": 121.11}, "sites": [["Bi", "4c", 0.2491, 0, 0.7263], ["Cu", "2a", 0, 0.0452, 0], ["Mn", "2b", 0, 0.5547, 0.5], ["O", "4c", 0.0532, 0.3079, 0.2998], ["O", "4c", 0.0569, 0.804, 0.3089], ["O", "4c", 0.218, 0.5826, 0.8008]], "relaxed_in": "r²SCAN+U (U = 1.7 eV on Mn)", "starting_structure": "a calculated one from the Alexandria database"}, "values": {"refractive_index_at_long_wavelengths": 2.69, "electronic_permittivity": 7.21, "refractive_index_at_589_nm": 2.96, "refractive_index_at_589_nm_by_polarisation": {"nearly perpendicular to the bc plane": 2.79, "along b": 2.98, "at 8° from c": 3.11}, "birefringence_at_long_wavelengths": 0.182, "birefringence_at_589_nm": 0.325, "abbe_number": null, "onset_of_direct_absorption_at_1_per_μm_eV": 2.42, "onset_above_band_gap_eV": 0.34, "onset_of_direct_absorption_at_10_per_μm_eV": 2.76, "direct_absorption_at_589_nm_per_μm": 0, "efficiency_of_an_ideal_solar_cell_0.5_μm_thick_by_direct_absorption_percent": 12.8}, "ground_state": {"method": "r²SCAN+U", "program": "dft", "energy_above_hull_meV_per_atom": 71, "magnetic_order": "ferromagnetic", "kind_of_order_is_decided_in_this_method": false}, "notes_on_the_results": {"notes": ["Every transition is moved up by 1.27 eV, which makes the least direct gap 2.20 eV, as in HSE06. The band gap in HSE06 is 2.08 eV, and without phonons nothing is absorbed between the two.", "The transition across r²SCAN+U's least direct gap, at a point near k = (0.7, 0, −0.07), is weak: its Kane energy 2|p|²/m is 0.02 eV, as a mean over polarisations. The first transition at that point whose mean Kane energy is 1 eV or more lies 2.91 eV higher.", "Some polarisation reaches 1 per μm at 2.40 eV, and at 2.52 eV all of them do, a spread of 0.13 eV. The first polarisation lies nearly perpendicular to the ab plane and the last along b, 90° apart.", "Up to 9 eV, the mean ε₂, smoothed, has peaks of 5.7 at 3.6 eV, 6.6 at 4.5 eV and 8.1 at 7.3 eV.", "The mean index rises by 0.3976 from 656 to 486 nm, for an Abbe number of 4.9, which doesn't count, since the crystal absorbs at or near those wavelengths.", "Sunlight (AM1.5G) offers 12.9 mA/cm² above the band gap of 2.08 eV, of which a film 500 nm thick on a mirror, with no reflection at its front, absorbs 7.9 by direct transitions. With only the radiative loss of a perfect absorber with that gap, a film's efficiency would be 12.8%. That is as uncertain as the absorption near the edge.", "The shift exceeds the gap that it corrects, so the strength of the absorption near the edge is uncertain. Where that absorption is strong, the index is uncertain too, even at long wavelengths. In a magnet one shift for all transitions is crude, and those within an ion's own shell, which colour many such crystals, are missing. With Bi, spin–orbit coupling could lower the edge by anything from almost nothing to about 1.2 eV, depending on which states form it. If p, d or f levels of Bi form a band edge, spin–orbit coupling mixes them, which can brighten a weak or forbidden transition, though not one that parity forbids, and can shrink the spread between polarisations.", "The remaining notes are on the crystal's structure and ground state.", "The crystal's relaxation began in space group C2/m with 10 atoms in the primitive cell, and didn't keep that symmetry.", "The magnetic order is undecided, since an order that lay near or below parallel spins in rougher runs has no final run on this structure.", "The crystal has moments on Cu, which has no U, and in our tests on such compounds the gap in r²SCAN+U was typically a third of HSE06's."]}, "run_times": {"this_property": ["HSE06 single point with band energies, 2 runs (10 atoms, 4×4×4 k-mesh, bands at 6 k-points, spin-polarised): 2.8 to 3.3 min each on 16 vCPUs (AMD EPYC).", "PBEsol+U single point, 2 runs (10 atoms, 3×3×3 k-mesh, spin-polarised): 7 to 10 s each on 4 vCPUs (AMD EPYC).", "PBEsol+U search for the lowest filling of the orbitals (10 atoms, 3×3×3 k-mesh, spin-polarised, light settings): 18 s on 4 vCPUs (AMD EPYC).", "r²SCAN+U single point with independent-particle optics, 2 runs (10 atoms, 7×7×7 k-mesh, spin-polarised): 69 s (1 k-point for the optics, 19 empty bands) and 8.0 min (33 empty bands) on 16 vCPUs (AMD EPYC).", "Together these used 4.1 vCPU-hours."]}}